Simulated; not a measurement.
{"formula": "Mn2FeO4", "space_group": "C2/m", "property": "Bader charges", "method": {"name": "r²SCAN+U (U = 1.7 eV on Mn and 2.5 eV on Fe), with Bader's analysis of the density", "program": "our DFT code", "known_error": "In our tests on over 100 crystals, our DFT code's and VASP's mean charges of an element differed by 0.01 e in the median, and by about 0.3 e at most, in perchlorates, where our DFT code's match a calculation with all the electrons."}, "notes": ["Sites are numbered by element in the order of the structure's list, and are given only where an element's atoms differ by 0.05 e or more.", "A Bader charge is not an oxidation state: in a salt it's usually smaller, and in an alloy it also counts how the atoms share the space.", "Our own script averages the atoms' charges, and gives any maximum of the density on a bond between two like atoms of a non-metal or metalloid to those atoms.", "Electrons between the atoms, as in an electride, count as an atom's unless the density has a maximum there.", "The remaining notes are on the crystal's structure and ground state.", "r²SCAN+U can choose the wrong magnetic order, or give one to a crystal that really has none."], "caution": "The crystal's structure or ground state is in some doubt; see the notes after the results.", "structure": {"cell": {"a": 10.616, "b": 5.868, "c": 5.912, "beta": 123.25}, "sites": [["Mn", "2a", 0, 0, 0], ["Mn", "2c", 0, 0, 0.5], ["Mn", "4e", 0.25, 0.25, 0], ["Fe", "4i", 0.3744, 0, 0.6138], ["O", "4i", 0.2425, 0, 0.2281], ["O", "4i", 0.2537, 0, 0.7666], ["O", "8j", 0.0016, 0.2349, 0.7336]], "relaxed_in": "r²SCAN+U (U = 1.7 eV on Mn and 2.5 eV on Fe)", "starting_structure": "a calculated one from the Materials Project"}, "values": {"mean_charges_e": {"Mn": 1.7, "Fe": 1.76, "O": -1.29}, "charges_of_unlike_sites_e": {"Mn1": 1.6, "Mn2": 1.82, "Mn3": 1.69}, "mean_basin_volumes_Å3": {"Mn": 8.3, "Fe": 10.0, "O": 12.6}}, "ground_state": {"method": "r²SCAN+U", "program": "our DFT code", "energy_above_hull_meV_per_atom": 37, "magnetic_order": "ferrimagnetic", "kind_of_order_is_decided_in_this_method": false}, "notes_on_the_results": {"notes": ["The remaining notes are on the crystal's structure and ground state.", "The crystal's relaxation began in space group Cm with 14 atoms in the primitive cell, and ended within 0.03 Å of the higher symmetry of space group C2/m.", "Another structure of this formula, one from the Materials Project in space group Imma, lies 18 meV per atom below the crystal.", "The crystal comes out as a metal with its U, which suits insulators: a U favours moments, and an order of charges or orbitals that would open a gap can be missed."]}, "run_times": {"this_property": ["Our DFT code, r²SCAN+U single point with Bader charges (14 atoms, 576 k-points, spin-polarised): 62 s on 16 vCPUs (AMD EPYC)."]}}